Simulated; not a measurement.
{"formula": "ZnGa2Se4", "space_group": "I-4", "property": "point defect", "of": {"defect": "Mn on Zn's site"}, "method": {"name": "HSE06 supercell at one k-point, with the atoms held where r²SCAN left them after a search in PBEsol, and corrected for its size", "program": "VASP 6.6.1, with our DFT code for the band gap and the permittivities, and pydefect 0.10.1 for the correction", "known_error": "Twelve levels of V to Ni in five semiconductors, none an oxide or halide, lay 0.2 eV too near the valence band on average and up to 0.75."}, "notes": ["Charges from +3 to −3 were calculated, in a supercell of 56 atoms whose images lie 11.1 Å apart. There, at one mean-value k-point, away from Γ, VASP relaxed 38 defect structures with PBEsol, and then, with r²SCAN, the best at each charge that the defect held. A relaxation stops, often at its first step in the second functional, once it is predicted to gain under 4 meV more in the first or 8 meV in the second, and that gain is counted. One that runs out of steps may have up to 50 meV left. The size correction (after Kumagai and Oba) uses a static permittivity of 9.6 to 10.1 by axis.", "VASP then ran HSE06 on four of the defect's structures and on the perfect cell, with the atoms held. Those are the states that were stable in r²SCAN or might become so, with any other spin that lay lowest in PBEsol but that neither of the two could hold, and the hybrid hasn't tested any other charge. The valence-band top is the perfect cell's highest level, moved by r²SCAN's step from its k-point to the true top, and the gap of 2.5 eV is HSE06's by our DFT code.", "Where Mn has a partly filled d or f shell, its levels are less sure, since its structures and spins come from semilocal functionals, and a hybrid too can misplace such a shell.", "Only the nearest neighbours are listed, so longer bonds may be left out.", "The remaining notes are on the crystal's structure and ground state.", "The gap in r²SCAN is typically 20 to 30% too narrow, by our tests."], "caution": "Some of these results are doubtful; see the notes after them.", "values": {"host_band_gap_eV": 2.52, "stable_charges": [0], "transition_levels": []}, "structure": {"cell": {"a": 5.569, "c": 10.929}, "sites": [["Zn", "2a", 0, 0, 0], ["Ga", "2b", 0, 0, 0.5], ["Ga", "2c", 0, 0.5, 0.25], ["Se", "8g", 0.2362, 0.257, 0.6322]], "relaxed_in": "r²SCAN", "starting_structure": "a calculated one from the Materials Project"}, "ground_state": {"method": "r²SCAN", "program": "our DFT code", "energy_above_hull_meV_per_atom": 0, "magnetic_order": "none"}, "notes_on_the_results": {"notes": ["The defect is neutral at every Fermi level, with no level found in the gap. No positive state was found to be stable in the gap (though the crossing (+1/0) lies only 0.09 eV inside the valence band). No negative state was found to be stable in the gap.", "Counting from the valence-band top, the study from r²SCAN's energies, in the same gap, has no level in the gap.", "At a charge of 0, with five unpaired electrons and 98% of the atoms' spin on one Mn, it has 4 Se at 2.53 Å, where Zn had 4 Se at 2.47 Å.", "HSE06 often makes so wide a gap too narrow, by a few tenths of an eV or, in the widest, by over 2 eV, so levels may lie further from one edge or both than is given, and one just inside the true gap may be missed."]}, "run_times": {"this_property": ["Our DFT code, r²SCAN single point (7 atoms, 4×4×4 k-mesh): 7 s on 4 vCPUs (AMD EPYC).", "Our DFT code, HSE06 single point with band energies (7 atoms, 4×4×4 k-mesh, bands at 2 k-points): 37 s on 16 vCPUs (AMD EPYC).", "Our DFT code, r²SCAN single point with band energies (7 atoms, 128 k-points, bands at 4 k-points): 13 s on 4 vCPUs (AMD EPYC).", "Our DFT code, r²SCAN DFPT Γ-point phonons, permittivity and Born charges with their ground state (7 atoms, 5×5×5 k-mesh, further k-points of its own for the field's response): 41 s on 16 vCPUs (AMD EPYC).", "pydefect, finite-size charge corrections, 43 runs: 2 to 6 s each on 4 vCPUs, summing to 1.8 min.", "Its runs, timed or not, include those on the perfect crystal, and the semilocal search for the defect's structures."]}}